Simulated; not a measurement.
{"subject": "A step of wet etching: the Ga–As bond of Ga(OH)₂(H₂O)–AsH₂, attacked in water by H₂O₂, as an oxidant, with 2 further water molecules", "context": "The cluster is a free molecule that stands for one site of GaAs, with no lattice to hold it. A metal starts with at most four neighbours here, fewer than it has in many solids, and so may react far more easily than its film. Its levels include its uptake of water, which is taken to be fast, so they aren't like for like with a nonmetal's. It can take up only the case's own few waters, which it shares with any second metal, so it may still have too few. The etchant is met in peroxide baths. Clusters and etchants are crossed systematically, so this needn't be a workable etch, and one step's rate isn't a film's etch rate.", "cluster_smiles": "[OH][Ga:1]([OH])(<-[OH2])[AsH2:2]", "etchant_smiles": "[OH:3][OH:4]", "numbered_atoms": "1 is the centre, 2 leaves it, and 3 or an atom like it attacks, and parts from 4. Protons on N, O, S and halogens are free to move, so the names are of the starting forms.", "total_charge": 0, "method": {"search": "A learned potential (OrbMol-v2), with a correction for the solvent that we fitted to DFT, searched at random for the complexes, intermediates and saddles, with protons passing directly or by way of the other molecules. It kept only paths on which the named etchant breaks the named bond, though a water may bind the centre too, and which leave the cluster's other bonds whole. So an attack by another of the molecules, on another bond or on a capping group may be faster. Most of that search ran on a quicker network that we taught to copy the potential, which then refined the lowest. A second search tried more of the waters on each metal, and other ways of sharing them and their protons, at the minima and saddles of the likelier paths, and a third did so again at those that then seemed to decide the barrier. DFT converged those that seemed clearly lower, and ωB97M-V chose among them. B3LYP-D4 binds each of a metal's ligands about 10 kJ/mol more weakly than ωB97M-V. That, and its liking for H₃O⁺, were then allowed for in choosing those forms, the paths and the side wells. A further search sought only a 1,2-shift, in which the oxidant's O binds one end of the bond, and the other end moves on to it as the oxidant splits. All structures are closed shells, so no path by way of radicals, or of the solid's own electrons and holes, was searched.", "structures_and_vibrations": "B3LYP-D4 in PySCF, in a C-PCM continuum of water with SMD's radii (but at least 2 Å for metals), then converged the lowest candidates, followed each saddle downhill to both its ends by relaxations in short steps, and gave the vibrations, by differences of its forces. Its basis is def2-SVP on H to F, and def2-TZVP on heavier atoms without the main groups' f functions, with diffuse functions on N, chalcogens and halogens. Every structure, vibration and energy here is from DFT or beyond. ", "energies": "Final energies are single points by PySCF, in the def2-TZVPD basis with density fitting, in SMD's continuum of water at 25 °C, with SMD18's radii for Br and I and at least 2 Å for each metal. Elements past Kr have def2's scalar-relativistic core potentials, and there is no other relativity, no spin–orbit coupling and no counterpoise correction. The second continuum is C-PCM, with 1.2 times the van der Waals radii (1.32 Å for H, and at least 2.4 Å for metals) and no surface tensions. The values in a vacuum are on the same structures. There most ions with two or more negative charges don't bind their last electrons, which only the basis holds in. CCSD(T) is a composite estimate of its basis limit in a vacuum, with ωB97M-V's solvation energy added: Hartree–Fock in quadruple zeta, MP2's correlation extrapolated from triple and quadruple zeta (both by PySCF), and Psi4's DLPNO-CCSD(T) less its local MP2 in triple zeta, with its normal cut-offs, but for a tight one on pairs and looser ones on triples. The bases are jun-cc-pV(n+d)Z for H, B to F and Al to Cl, cc-pwCVnZ for the d block, and aug-cc-pwCVnZ less its highest diffuse shell for the heavier p block, with core potentials from Cu on. The d block's outer cores and the heavier p block's d shells are correlated, and other cores are frozen. On 14 small reactions of ours, the local approximation was 0.014 eV (0.6% of their mean size) from canonical CCSD(T) on average, and at most 0.04 eV (3%), and bound every complex a little too weakly.", "charges_and_bond_orders": "Charges, Wiberg's bond orders (both in intrinsic atomic orbitals) and frontier levels are ωB97M-V's in SMD. Atoms are numbered by their lines in that point's own structure, and angles are in degrees.", "free_energies": "A free energy adds to each method's energy the zero-point and thermal terms of a rigid rotor and harmonic oscillator, with Grimme's free-rotor entropy for soft modes, at 1 mol/L. Each state is the lowest arrangement that was found for it, with no symmetry number or entropy of conformers, so values are for one bond. Changes of conformer and of hydrogen bonds, the moves of protons away from an intermediate's centre or within the reactants' and products' complexes, and a metal's uptake of water are all taken to be fast.", "barriers_and_rates": "The barrier is the largest rise in free energy along the path, from the separate reactants, their complex, or any intermediate that is reached before that rise's top. B3LYP-D4, with estimated thermal terms, judges which minima off the path are so reached. But where such a minimum seemed deep enough to raise the barrier, and its way in lay within about 30 kJ/mol of that top, ωB97M-V at 25 °C settles it for all methods. Every method's barrier is along the path that is lowest by ωB97M-V, which needn't be its own lowest. Rates are Eyring's, with no tunnelling or recrossing. The continuum is that of pure water at 25 °C at every temperature, which is a rough stand-in for a hot or concentrated bath, and its own entropy is counted in the energy. Bringing molecules together costs a gas's entropy here, so a barrier from the separate reactants probably grows too fast with temperature, by roughly 15 kJ/mol in 100 K, and these rates give no reliable activation energy."}, "known_errors": "These calculations missed their check against measurements, in every method. On 31 measured rates of molecules in water, ωB97M-V's barriers are 13 kJ/mol (17%) off on average, which is over a hundredfold in rate. It orders 49 of 53 clearly different pairs of molecules' rates rightly, but its differences are about as far off as the measured ones are large. Against 19 etch rates of Si, Ge and their compounds, each taken as one site's barrier, it's 27 kJ/mol (30%) off, and orders only 16 of 21 clear pairs rightly, so it doesn't predict selectivities. Its 22 activation energies are 30 kJ/mol (51%) too low on average. No molecule tested an oxidation, fluoride's attack on Si, or any bond of Si or Ge but Si–O, and nothing tested HfO₂, ZrO₂, a low-k film or any III–V compound but AlN. For metals, ωB97M-V's barriers are 15 kJ/mol (29%) too low on average for eight exchanges on dissolved Al and Ga. Against nine etch rates of metals' oxides they are 44 (54%) too low, and order only 8 of 14 clear pairs rightly. In our oxidations by peroxides, ωB97M-V is on average 14 kJ/mol (about 12% of the barrier) above CCSD(T) at 100 highest saddles whose O–O is over 1.7 Å, by up to 49, but on average level with it at 292 shorter ones. So a barrier with a long O–O is probably too high, and its choice between two mechanisms with unlike O–O lengths is unreliable. The products' complex is the lowest oxidised form that was found, which may lie further steps beyond the last saddle. In our own tests, three new searches in place of the one, with an earlier and less thorough way of following them up, moved 102 barriers by 4 kJ/mol (6%) on average, 13 of them by over 10, and by at most 26. Converging and vibrating the structures again in a triple-zeta basis on every atom moved 21 smaller cases' barriers by 1.2 kJ/mol (1.4%) on average, and by at most 4. The forces leave out the grid's response. Adding it, on a finer grid, moved 34 structures' free energies by 0.3 kJ/mol on average (0.4% of a typical barrier), and by at most 3.", "separate_reactants": {"about": "The zero of every level is the cluster alone at 1 mol/L, and the etchant together with its waters at 1 mol/L, each in the continuum. Its metal has taken up no more water there, so the other levels include any that it then binds. The etchant's waters are arranged as in a further search, for forms with fewer hydrogen bonds, whose softer vibrations lower the free energy. ", "cluster": {"centre": "Ga2", "centre's_charge": 1.08, "centre's_neighbours": [{"atoms": "Ga2–As5", "group": "AsH₂, which leaves", "length_ang": 2.428, "bond_order": 0.95, "charge": -0.14}, {"atoms": "Ga2–O1", "group": "OH", "length_ang": 1.856, "bond_order": 0.68, "charge": -0.94, "hydrogen_bonds_accepted": 0, "angle_from_the_leaving_atom": 122}, {"atoms": "Ga2–O3", "group": "OH₂", "length_ang": 2.097, "bond_order": 0.33, "charge": -0.68, "hydrogen_bonds_accepted": 0, "angle_from_the_leaving_atom": 106}, {"atoms": "Ga2–O4", "group": "OH", "length_ang": 1.854, "bond_order": 0.68, "charge": -0.94, "hydrogen_bonds_accepted": 0, "angle_from_the_leaving_atom": 123}], "highest_filled_eV": -8.891, "lowest_empty_eV": 0.555}, "etchant_with_its_waters": {"molecules": "H₂O₂ + 2 H₂O", "highest_filled_eV": -10.592, "imaginary_modes_counted_as_real_per_cm": ["34i"]}}, "mechanism": "oxidation in several steps", "lowest_path_found": [{"point": "the reactants' complex", "molecules": "AsGaH₆O₃ + H₂O₂ + 2 H₂O", "free_energy_at_25_C_kJ_per_mol": {"ωB97M-V": 8.0, "PBE0-D3(BJ)": -1.7, "r²SCAN-D4": -7.1, "LC-ωPBE-D3(BJ)": 9.8, "ωB97M-V in C-PCM": 0.0}, "energy_without_thermal_terms_by_ωB97M-V_kJ_per_mol": -70.7, "centre": "Ga2", "centre's_charge": 1.07, "centre's_neighbours": [{"atoms": "Ga2–As5", "group": "AsH₂, which leaves", "length_ang": 2.422, "bond_order": 0.99, "charge": -0.1}, {"atoms": "Ga2–O1", "group": "OH", "length_ang": 1.875, "bond_order": 0.63, "charge": -0.88, "hydrogen_bonds_accepted": 1, "angle_from_the_leaving_atom": 122}, {"atoms": "Ga2–O3", "group": "OH", "length_ang": 1.89, "bond_order": 0.59, "charge": -0.84, "hydrogen_bonds_accepted": 2, "angle_from_the_leaving_atom": 123}, {"atoms": "Ga2–O4", "group": "OH₂", "length_ang": 2.006, "bond_order": 0.41, "charge": -0.7, "hydrogen_bonds_accepted": 0, "angle_from_the_leaving_atom": 109}]}, {"point": "saddle 1", "what": "Between the two ends of its descents, As5–O7 forms, O6–O7 breaks, H12 moves from O4 to O9 and H21 moves from O9 to O6.", "unstable_mode_per_cm": "556i", "that_mode_mostly_changes": ["O6–O7", "As5–O7"], "free_energy_at_25_C_kJ_per_mol": {"ωB97M-V": 117.4, "PBE0-D3(BJ)": 86.5, "r²SCAN-D4": 53.1, "LC-ωPBE-D3(BJ)": 134.3, "ωB97M-V in C-PCM": 110.1}, "energy_without_thermal_terms_by_ωB97M-V_kJ_per_mol": 53.5, "centre": "Ga2", "centre's_charge": 1.12, "centre's_neighbours": [{"atoms": "Ga2–As5", "group": "AsH₂(O), which leaves", "length_ang": 2.422, "bond_order": 0.9, "charge": 0.05}, {"atoms": "Ga2–O1", "group": "OH", "length_ang": 1.864, "bond_order": 0.65, "charge": -0.89, "hydrogen_bonds_accepted": 1, "angle_from_the_leaving_atom": 113}, {"atoms": "Ga2–O3", "group": "OH", "length_ang": 1.849, "bond_order": 0.7, "charge": -0.94, "hydrogen_bonds_accepted": 0, "angle_from_the_leaving_atom": 125}, {"atoms": "Ga2–O4", "group": "OH₂", "length_ang": 2.009, "bond_order": 0.4, "charge": -0.71, "hydrogen_bonds_accepted": 0, "angle_from_the_leaving_atom": 102}], "other_changing_bonds": [{"atoms": "O4–H12", "length_ang": 1.033, "bond_order": 0.64}, {"atoms": "As5–O7", "length_ang": 2.376, "bond_order": 0.3}, {"atoms": "O6–O7", "length_ang": 1.734, "bond_order": 0.72}, {"atoms": "O9–H12", "length_ang": 1.532, "bond_order": 0.19}]}, {"point": "intermediate 1", "what": "an intermediate with the bond whole, and no new group other than water on the metal, after the oxidant has split", "molecules": "AsGaH₆O₄ + 3 H₂O", "free_energy_at_25_C_kJ_per_mol": {"ωB97M-V": -270.8, "PBE0-D3(BJ)": -275.7, "r²SCAN-D4": -278.7, "LC-ωPBE-D3(BJ)": -283.2, "ωB97M-V in C-PCM": -249.3}, "energy_without_thermal_terms_by_ωB97M-V_kJ_per_mol": -345.5, "centre": "Ga2", "centre's_charge": 1.21, "centre's_neighbours": [{"atoms": "Ga2–As5", "group": "AsH₂(O), which leaves", "length_ang": 2.533, "bond_order": 0.61, "charge": 0.82}, {"atoms": "Ga2–O1", "group": "OH", "length_ang": 1.843, "bond_order": 0.7, "charge": -0.93, "hydrogen_bonds_accepted": 0, "angle_from_the_leaving_atom": 109}, {"atoms": "Ga2–O3", "group": "OH", "length_ang": 1.851, "bond_order": 0.65, "charge": -0.9, "hydrogen_bonds_accepted": 1, "angle_from_the_leaving_atom": 107}, {"atoms": "Ga2–O4", "group": "OH", "length_ang": 1.856, "bond_order": 0.64, "charge": -0.89, "hydrogen_bonds_accepted": 1, "angle_from_the_leaving_atom": 107}]}, {"point": "saddle 2", "what": "Between the two ends of its descents, Ga2–O6 forms and Ga2–As5 breaks.", "unstable_mode_per_cm": "80i", "that_mode_mostly_changes": ["Ga2–O6"], "free_energy_at_25_C_kJ_per_mol": {"ωB97M-V": -258.3, "PBE0-D3(BJ)": -256.3, "r²SCAN-D4": -262.8, "LC-ωPBE-D3(BJ)": -267.5, "ωB97M-V in C-PCM": -240.2}, "energy_without_thermal_terms_by_ωB97M-V_kJ_per_mol": -327.8, "centre": "Ga2", "centre's_charge": 1.17, "centre's_neighbours": [{"atoms": "Ga2–As5", "group": "AsH₂(O), which leaves", "length_ang": 2.565, "bond_order": 0.6, "charge": 0.83}, {"atoms": "Ga2–O3", "group": "OH", "length_ang": 1.844, "bond_order": 0.69, "charge": -0.94, "hydrogen_bonds_accepted": 0, "angle_from_the_leaving_atom": 104}, {"atoms": "Ga2–O4", "group": "OH", "length_ang": 1.873, "bond_order": 0.58, "charge": -0.85, "hydrogen_bonds_accepted": 2, "angle_from_the_leaving_atom": 101}, {"atoms": "Ga2–O6", "group": "OH₂", "length_ang": 2.84, "bond_order": 0.11, "charge": -0.78, "hydrogen_bonds_accepted": 0, "angle_from_the_leaving_atom": 175}, {"atoms": "Ga2–O9", "group": "OH", "length_ang": 1.842, "bond_order": 0.71, "charge": -0.93, "hydrogen_bonds_accepted": 0, "angle_from_the_leaving_atom": 98}]}, {"point": "the products' complex", "molecules": "AsGaH₆O₄ + 3 H₂O", "free_energy_at_25_C_kJ_per_mol": {"ωB97M-V": -308.5, "PBE0-D3(BJ)": -301.4, "r²SCAN-D4": -310.6, "LC-ωPBE-D3(BJ)": -307.8, "ωB97M-V in C-PCM": -305.3}, "energy_without_thermal_terms_by_ωB97M-V_kJ_per_mol": -377.4, "centre": "Ga2", "centre's_charge": 1.37, "centre's_neighbours": [{"atoms": "Ga2–As5", "group": "AsH₂(O), which leaves", "length_ang": 3.356, "bond_order": 0.04, "charge": 0.61}, {"atoms": "Ga2–O1", "group": "OH", "length_ang": 1.838, "bond_order": 0.7, "charge": -0.94, "hydrogen_bonds_accepted": 0}, {"atoms": "Ga2–O3", "group": "OH", "length_ang": 1.848, "bond_order": 0.65, "charge": -0.89, "hydrogen_bonds_accepted": 1}, {"atoms": "Ga2–O4", "group": "OH", "length_ang": 1.853, "bond_order": 0.65, "charge": -0.89, "hydrogen_bonds_accepted": 1}, {"atoms": "Ga2–O6", "group": "OH(As)", "length_ang": 1.939, "bond_order": 0.45, "charge": -0.77, "hydrogen_bonds_accepted": 0}]}], "barrier": {"at_25_C_kJ_per_mol": {"ωB97M-V": 117.4, "PBE0-D3(BJ)": 88.2, "r²SCAN-D4": 60.2, "LC-ωPBE-D3(BJ)": 134.3, "ωB97M-V in C-PCM": 110.1}, "range_over_the_methods_kJ_per_mol": 74.1, "that_range_as_percent_of_ωB97M-V's_barrier": 63, "by_ωB97M-V_it_runs": "from the separate reactants to saddle 1", "its_parts_by_ωB97M-V_kJ_per_mol": {"energy_in_a_vacuum": -43.3, "the_continuum": 96.8, "zero_point_energy": 3.7, "thermal_enthalpy": -5.5, "minus_T_times_entropy": 65.7}, "the_same_rise_by_the_structures'_B3LYP-D4_kJ_per_mol": 74.0}, "rates": [{"celsius": 25, "barrier_by_ωB97M-V_kJ_per_mol": 117.4, "log10_of_the_rate_per_second_with_1_mol_per_L_of_etchant": {"ωB97M-V": -7.8, "PBE0-D3(BJ)": -2.7, "r²SCAN-D4": 2.2, "LC-ωPBE-D3(BJ)": -10.7, "ωB97M-V in C-PCM": -6.5}}, {"celsius": 80, "barrier_by_ωB97M-V_kJ_per_mol": 129.1, "log10_of_the_rate_per_second_with_1_mol_per_L_of_etchant": {"ωB97M-V": -6.2, "PBE0-D3(BJ)": -1.7, "r²SCAN-D4": 3.3, "LC-ωPBE-D3(BJ)": -8.7, "ωB97M-V in C-PCM": -5.2}}], "another_path": {"mechanism": "oxidation in several steps", "points": ["the reactants' complex", {"point": "saddle 3", "what": "Between the two ends of its descents, As5–O7 forms, O6–O7 breaks, H17 moves from O7 to O8 and H18 moves from O8 to O6.", "unstable_mode_per_cm": "543i", "that_mode_mostly_changes": ["O6–O7", "As5–O7"], "free_energy_at_25_C_kJ_per_mol": {"ωB97M-V": 119.8, "PBE0-D3(BJ)": 89.4, "r²SCAN-D4": 55.8, "LC-ωPBE-D3(BJ)": 136.8, "ωB97M-V in C-PCM": 120.2}, "energy_without_thermal_terms_by_ωB97M-V_kJ_per_mol": 57.4, "centre": "Ga2", "centre's_charge": 1.11, "centre's_neighbours": [{"atoms": "Ga2–As5", "group": "AsH₂(O), which leaves", "length_ang": 2.429, "bond_order": 0.89, "charge": 0.06}, {"atoms": "Ga2–O1", "group": "OH", "length_ang": 1.865, "bond_order": 0.64, "charge": -0.9, "hydrogen_bonds_accepted": 1, "angle_from_the_leaving_atom": 107}, {"atoms": "Ga2–O3", "group": "OH", "length_ang": 1.846, "bond_order": 0.7, "charge": -0.93, "hydrogen_bonds_accepted": 0, "angle_from_the_leaving_atom": 128}, {"atoms": "Ga2–O4", "group": "OH₂", "length_ang": 2.013, "bond_order": 0.39, "charge": -0.71, "hydrogen_bonds_accepted": 0, "angle_from_the_leaving_atom": 106}], "other_changing_bonds": [{"atoms": "As5–O7", "length_ang": 2.406, "bond_order": 0.31}, {"atoms": "O6–O7", "length_ang": 1.761, "bond_order": 0.7}]}, {"point": "intermediate 2", "what": "an intermediate with the bond whole, and no new group other than water on the metal, after the oxidant has split", "molecules": "AsGaH₆O₄ + 3 H₂O", "free_energy_at_25_C_kJ_per_mol": {"ωB97M-V": -237.0, "PBE0-D3(BJ)": -250.3, "r²SCAN-D4": -254.9, "LC-ωPBE-D3(BJ)": -254.7, "ωB97M-V in C-PCM": -219.2}, "energy_without_thermal_terms_by_ωB97M-V_kJ_per_mol": -310.2, "centre": "Ga2", "centre's_charge": 1.17, "centre's_neighbours": [{"atoms": "Ga2–As5", "group": "AsH₂(O), which leaves", "length_ang": 2.475, "bond_order": 0.71, "charge": 0.86}, {"atoms": "Ga2–O1", "group": "OH", "length_ang": 1.84, "bond_order": 0.7, "charge": -0.93, "hydrogen_bonds_accepted": 0, "angle_from_the_leaving_atom": 115}, {"atoms": "Ga2–O3", "group": "OH", "length_ang": 1.838, "bond_order": 0.71, "charge": -0.93, "hydrogen_bonds_accepted": 0, "angle_from_the_leaving_atom": 116}, {"atoms": "Ga2–O4", "group": "OH₂", "length_ang": 1.954, "bond_order": 0.44, "charge": -0.73, "hydrogen_bonds_accepted": 0, "angle_from_the_leaving_atom": 103}]}, {"point": "saddle 4", "what": "Between the two ends of its descents, H18 moves from O8 to O7 and H20 moves from O9 to O8.", "unstable_mode_per_cm": "709i", "that_mode_mostly_changes": ["O8–H20", "O9–H20"], "free_energy_at_25_C_kJ_per_mol": {"ωB97M-V": -231.6, "PBE0-D3(BJ)": -248.7, "r²SCAN-D4": -256.8, "LC-ωPBE-D3(BJ)": -250.5, "ωB97M-V in C-PCM": -213.0}, "energy_without_thermal_terms_by_ωB97M-V_kJ_per_mol": -303.3, "centre": "Ga2", "centre's_charge": 1.18, "centre's_neighbours": [{"atoms": "Ga2–As5", "group": "AsH₂(O), which leaves", "length_ang": 2.482, "bond_order": 0.7, "charge": 0.85}, {"atoms": "Ga2–O1", "group": "OH", "length_ang": 1.852, "bond_order": 0.66, "charge": -0.89, "hydrogen_bonds_accepted": 1, "angle_from_the_leaving_atom": 112}, {"atoms": "Ga2–O3", "group": "OH", "length_ang": 1.839, "bond_order": 0.72, "charge": -0.92, "hydrogen_bonds_accepted": 0, "angle_from_the_leaving_atom": 117}, {"atoms": "Ga2–O9", "group": "OH₂", "length_ang": 1.928, "bond_order": 0.49, "charge": -0.78, "hydrogen_bonds_accepted": 0, "angle_from_the_leaving_atom": 103}], "other_changing_bonds": [{"atoms": "O7–H18", "length_ang": 1.541, "bond_order": 0.2}, {"atoms": "O8–H18", "length_ang": 1.033, "bond_order": 0.65}, {"atoms": "O8–H20", "length_ang": 1.224, "bond_order": 0.41}, {"atoms": "O9–H20", "length_ang": 1.2, "bond_order": 0.43}]}, "intermediate 1", "saddle 2", "the products' complex"], "barrier_at_25_C_kJ_per_mol": {"ωB97M-V": 119.8, "PBE0-D3(BJ)": 91.1, "r²SCAN-D4": 63.0, "LC-ωPBE-D3(BJ)": 136.8, "ωB97M-V in C-PCM": 120.2}}, "a_third_path": {"mechanism": "oxidation in several steps", "points": ["the reactants' complex", {"point": "saddle 5", "what": "Between the two ends of its descents, Ga2–O7 forms, Ga2–O4 breaks, H17 moves from O7 to O8 and H18 moves from O8 to O1.", "unstable_mode_per_cm": "1116i", "that_mode_mostly_changes": ["O8–H17", "O7–H17", "O8–H18", "O1–H18"], "free_energy_at_25_C_kJ_per_mol": {"ωB97M-V": 49.4, "PBE0-D3(BJ)": 39.7, "r²SCAN-D4": 24.8, "LC-ωPBE-D3(BJ)": 49.6, "ωB97M-V in C-PCM": 37.2}, "energy_without_thermal_terms_by_ωB97M-V_kJ_per_mol": -7.5, "centre": "Ga2", "centre's_charge": 1.03, "centre's_neighbours": [{"atoms": "Ga2–As5", "group": "AsH₂, which leaves", "length_ang": 2.428, "bond_order": 0.96, "charge": -0.13}, {"atoms": "Ga2–O1", "group": "OH₂", "length_ang": 1.946, "bond_order": 0.5, "charge": -0.77, "hydrogen_bonds_accepted": 0, "angle_from_the_leaving_atom": 119}, {"atoms": "Ga2–O3", "group": "OH", "length_ang": 1.879, "bond_order": 0.61, "charge": -0.9, "hydrogen_bonds_accepted": 1, "angle_from_the_leaving_atom": 134}, {"atoms": "Ga2–O4", "group": "OH₂", "length_ang": 2.213, "bond_order": 0.29, "charge": -0.71, "hydrogen_bonds_accepted": 0, "angle_from_the_leaving_atom": 96}, {"atoms": "Ga2–O7", "group": "OH(O)", "length_ang": 2.207, "bond_order": 0.32, "charge": -0.46, "hydrogen_bonds_accepted": 0, "angle_from_the_leaving_atom": 95}], "other_changing_bonds": [{"atoms": "O1–H18", "length_ang": 1.157, "bond_order": 0.47}, {"atoms": "O7–H17", "length_ang": 1.188, "bond_order": 0.44}, {"atoms": "O8–H17", "length_ang": 1.235, "bond_order": 0.41}, {"atoms": "O8–H18", "length_ang": 1.272, "bond_order": 0.37}]}, {"point": "intermediate 3", "what": "an intermediate with the bond whole, and a new group other than water on the metal", "molecules": "AsGaH₆O₄ + 3 H₂O", "free_energy_at_25_C_kJ_per_mol": {"ωB97M-V": 11.3, "PBE0-D3(BJ)": 4.0, "r²SCAN-D4": -3.2, "LC-ωPBE-D3(BJ)": 14.2, "ωB97M-V in C-PCM": 3.3}, "energy_without_thermal_terms_by_ωB97M-V_kJ_per_mol": -59.8, "centre": "Ga2", "centre's_charge": 1.06, "centre's_neighbours": [{"atoms": "Ga2–As5", "group": "AsH₂, which leaves", "length_ang": 2.421, "bond_order": 0.99, "charge": -0.11}, {"atoms": "Ga2–O1", "group": "OH", "length_ang": 1.87, "bond_order": 0.64, "charge": -0.89, "hydrogen_bonds_accepted": 1, "angle_from_the_leaving_atom": 125}, {"atoms": "Ga2–O3", "group": "OH₂", "length_ang": 1.995, "bond_order": 0.42, "charge": -0.7, "hydrogen_bonds_accepted": 0, "angle_from_the_leaving_atom": 110}, {"atoms": "Ga2–O7", "group": "O(O)", "length_ang": 1.917, "bond_order": 0.54, "charge": -0.54, "hydrogen_bonds_accepted": 1, "angle_from_the_leaving_atom": 118}]}, {"point": "saddle 6", "what": "Between the two ends of its descents, Ga2–O6 forms, As5–O7 forms, Ga2–As5 breaks, O6–O7 breaks, H11 moves from O4 to O3 and H20 moves from O3 to O6.", "unstable_mode_per_cm": "502i", "that_mode_mostly_changes": ["O6–O7", "As5–O7"], "free_energy_at_25_C_kJ_per_mol": {"ωB97M-V": 125.7, "PBE0-D3(BJ)": 96.9, "r²SCAN-D4": 53.5, "LC-ωPBE-D3(BJ)": 149.8, "ωB97M-V in C-PCM": 124.2}, "energy_without_thermal_terms_by_ωB97M-V_kJ_per_mol": 53.1, "centre": "Ga2", "centre's_charge": 1.12, "centre's_neighbours": [{"atoms": "Ga2–As5", "group": "AsH₂, which leaves", "length_ang": 2.475, "bond_order": 0.78, "charge": -0.02}, {"atoms": "Ga2–O1", "group": "OH", "length_ang": 1.859, "bond_order": 0.66, "charge": -0.89, "hydrogen_bonds_accepted": 1, "angle_from_the_leaving_atom": 121}, {"atoms": "Ga2–O4", "group": "OH", "length_ang": 1.853, "bond_order": 0.67, "charge": -0.89, "hydrogen_bonds_accepted": 1, "angle_from_the_leaving_atom": 121}, {"atoms": "Ga2–O6", "group": "OH₂(O)", "length_ang": 3.121, "bond_order": 0, "charge": -0.45, "hydrogen_bonds_accepted": 0, "angle_from_the_leaving_atom": 111}, {"atoms": "Ga2–O7", "group": "O(O)", "length_ang": 1.886, "bond_order": 0.55, "charge": -0.5, "hydrogen_bonds_accepted": 1, "angle_from_the_leaving_atom": 80}], "other_changing_bonds": [{"atoms": "As5–O7", "length_ang": 2.852, "bond_order": 0.26}, {"atoms": "O6–O7", "length_ang": 1.777, "bond_order": 0.66}]}, "the products' complex"], "barrier_at_25_C_kJ_per_mol": {"ωB97M-V": 125.7, "PBE0-D3(BJ)": 98.6, "r²SCAN-D4": 60.6, "LC-ωPBE-D3(BJ)": 149.8, "ωB97M-V in C-PCM": 124.2}}, "net_reaction": {"about": "That bond's reaction with the neutral reagent, between separate molecules in the continuum with no explicit water, each at 1 mol/L but for water, which is pure. The form of [OH][Ga]([OH])(<-[OH2])[O][AsH2] that is used has OH(As)(Ga) and OH(Ga) in place of the named form's O(As)(Ga) and OH₂(Ga), since none was found that is clearly lower by ωB97M-V. The path's own products may differ from these, as by taking up water. Against eight measured equilibria, ωB97M-V's net reactions are 28 kJ/mol (109%) too favourable for the four in which HF replaces a borate's OH, and 6 (47%) off on average for the rest.", "smiles": "OO + [OH][Ga]([OH])(<-[OH2])[AsH2] >> O + [OH][Ga]([OH])(<-[OH2])[O][AsH2]", "free_energy_at_25_C_kJ_per_mol": {"ωB97M-V": -310.3, "PBE0-D3(BJ)": -292.1, "r²SCAN-D4": -298.9, "LC-ωPBE-D3(BJ)": -309.0, "CCSD(T)": -316.4, "ωB97M-V in C-PCM": -293.4}, "energy_without_thermal_terms_by_ωB97M-V_kJ_per_mol": -324.6}, "other_saddles_or_held_points": {"about": "These are the structures' own B3LYP-D4 energies, with no thermal terms, above the reactants' complex. None is on the paths above.", "list": [{"between": ["intermediate 1", "an intermediate with the bond whole, after the oxidant has split"], "is_a_saddle": true, "energy_kJ_per_mol": -247.6, "changing_bonds_ang": ["Ga–O 2.86"]}, {"between": ["the reactants' complex", "the products' complex"], "is_a_saddle": true, "energy_kJ_per_mol": 104.0, "changing_bonds_ang": ["Ga–As 2.56", "Ga–O 2.02", "As–O 2.84", "O–O 1.72"]}]}, "starts_in_the_search": 13359, "doubts": ["Some of these results are doubtful; see the notes after them."], "series": ["Ga(OH)₂(H₂O) bound to an element of group V, in which what changes is the group that leaves", "M(OH)₂(H₂O)–AsH₂, in which what changes is the element M", "Ga(OH)₂(H₂O)–AsH₂ with each etchant"], "structures_ang": {"the separate cluster": ["O 1.204 1.830 0.206", "Ga 0.105 0.478 -0.433", "O -0.895 -0.061 1.330", "O -1.271 1.436 -1.225", "As 0.986 -1.588 -1.354", "H 2.050 1.479 0.519", "H -0.441 -0.756 1.840", "H -1.039 0.674 1.952", "H -1.886 0.853 -1.692", "H 1.527 -2.030 0.004", "H -0.340 -2.316 -1.146"], "the reactants' complex": ["O 1.238 1.852 0.491", "Ga 1.362 0.224 -0.431", "O 0.419 -0.920 0.741", "O -0.062 0.550 -1.806", "As 3.393 -0.454 -1.564", "O -1.120 1.768 1.602", "O -0.849 0.659 2.491", "O -1.951 -1.975 -0.033", "O -2.346 0.676 -0.622", "H 1.526 2.610 -0.038", "H 1.003 -1.583 1.141", "H -2.025 1.108 0.207", "H -0.096 -0.115 -2.514", "H 2.884 -1.882 -1.741", "H 4.083 -0.785 -0.242", "H -0.213 1.953 1.191", "H -0.404 -0.008 1.887", "H -1.054 -1.673 0.269", "H -2.377 -2.339 0.758", "H -2.407 -0.282 -0.385", "H -1.004 0.615 -1.403"], "saddle 1": ["O -1.556 -1.068 1.498", "Ga -0.230 0.218 1.755", "O 0.222 0.222 3.549", "O 1.411 -0.595 0.928", "As -0.567 2.187 0.386", "O 1.042 0.726 -3.087", "O 0.291 1.450 -1.703", "O -1.567 -2.099 -0.979", "O 1.051 -1.483 -1.451", "H -1.514 -1.772 2.164", "H 0.728 1.014 3.784", "H 1.296 -0.952 -0.034", "H 1.800 -1.312 1.455", "H 0.412 3.151 1.027", "H -1.838 2.790 0.968", "H 1.898 1.184 -3.021", "H -0.248 2.088 -2.209", "H -2.205 -1.585 -1.496", "H -1.609 -1.717 -0.057", "H 0.092 -1.724 -1.393", "H 1.091 -0.721 -2.084"], "intermediate 1": ["O 0.060 -1.708 3.187", "Ga -0.210 -0.657 1.698", "O -2.010 -0.355 1.391", "O 0.560 1.032 1.697", "As 0.690 -1.879 -0.330", "O 0.034 -1.217 -1.859", "O 0.065 2.392 -0.550", "O 1.658 1.079 -2.451", "O -1.879 0.511 -1.199", "H 0.997 -1.925 3.310", "H -2.536 -1.162 1.500", "H 1.509 1.000 1.888", "H 0.276 1.956 0.324", "H 2.165 -1.822 -0.611", "H 0.399 -3.348 -0.468", "H -0.727 -0.594 -1.641", "H -0.053 3.335 -0.364", "H 1.198 0.220 -2.365", "H 1.168 1.651 -1.821", "H -1.299 1.295 -1.057", "H -2.065 0.197 -0.278"], "saddle 2": ["O 0.387 2.753 1.379", "Ga 0.235 -0.857 0.434", "O 1.993 -0.397 0.122", "O -0.856 0.653 0.233", "As -0.405 -2.227 -1.637", "O 1.046 0.455 2.819", "O -0.355 -1.268 -3.151", "O -0.720 1.296 -2.386", "O -0.223 -2.093 1.720", "H -0.249 3.355 1.792", "H 2.242 -0.607 -0.791", "H -0.467 -0.305 -2.916", "H -0.161 2.071 0.910", "H 0.461 -3.384 -2.054", "H -1.774 -2.859 -1.699", "H 0.411 0.367 3.546", "H 0.076 1.839 -2.492", "H -0.792 1.131 -1.408", "H 0.873 1.351 2.451", "H -1.764 0.497 0.532", "H 0.041 -1.771 2.595"], "the products' complex": ["O 2.508 1.955 -1.043", "Ga 1.246 1.010 -0.097", "O 2.033 -0.072 1.179", "O -0.186 1.952 0.606", "As -0.344 0.462 -3.002", "O 0.342 -0.158 -1.353", "O -1.279 -1.641 -0.048", "O -2.491 0.608 0.920", "O 0.522 -2.169 1.940", "H 2.102 2.463 -1.762", "H 2.924 -0.348 0.916", "H -1.651 1.143 0.864", "H 0.070 2.539 1.333", "H -1.762 0.676 -2.475", "H -0.668 -0.945 -3.494", "H -0.313 -0.795 -0.875", "H -0.688 -1.937 0.691", "H -2.712 0.579 1.862", "H -1.824 -0.914 0.348", "H 1.133 -1.427 1.675", "H 1.038 -2.980 1.815"], "saddle 3": ["O -0.801 -0.214 2.124", "Ga -0.230 1.368 1.316", "O -0.445 2.805 2.454", "O -1.743 1.641 0.017", "As 1.715 0.829 -0.034", "O 1.938 -2.819 -2.033", "O 1.906 -1.264 -1.206", "O -0.457 -1.948 0.112", "O -1.722 -0.331 -1.667", "H -1.671 -0.134 2.543", "H 0.161 3.527 2.225", "H -1.729 2.500 -0.438", "H -1.758 0.918 -0.703", "H 1.808 2.030 -0.955", "H 2.875 1.194 0.872", "H 2.787 -3.115 -1.667", "H 1.091 -1.520 -0.703", "H -0.707 -2.863 0.308", "H -0.634 -1.413 0.936", "H -1.281 -1.016 -1.102", "H -1.105 -0.173 -2.399"], "intermediate 2": ["O 0.129 2.108 2.308", "Ga -0.481 0.462 1.756", "O -1.775 -0.224 2.867", "O -1.514 0.766 0.125", "As 1.265 -1.127 1.011", "O 1.370 -0.041 -2.446", "O 0.921 -1.812 -0.537", "O -0.037 2.080 -1.571", "O -1.634 -1.554 -1.049", "H 0.908 2.385 1.803", "H -1.391 -0.684 3.628", "H -0.996 1.328 -0.542", "H -1.678 -0.120 -0.343", "H 2.637 -0.504 0.924", "H 1.499 -2.273 1.965", "H 2.327 0.097 -2.509", "H 1.245 -0.727 -1.718", "H 0.515 1.339 -1.948", "H -0.514 2.458 -2.325", "H -2.138 -2.214 -0.550", "H -0.659 -1.744 -0.850"], "saddle 4": ["O -0.147 -1.857 -1.207", "Ga -0.025 -0.104 -1.790", "O 0.316 0.020 -3.592", "O 1.060 -0.606 2.798", "As 1.379 1.286 -0.287", "O -0.988 -1.880 1.415", "O 0.611 1.535 1.246", "O -1.798 0.668 1.037", "O -1.812 0.487 -1.373", "H 0.683 -2.342 -1.329", "H 0.643 0.899 -3.836", "H 0.957 0.215 2.234", "H 1.970 -0.904 2.649", "H 1.722 2.651 -0.834", "H 2.744 0.712 0.001", "H -0.207 -1.572 1.931", "H -1.653 -0.292 1.273", "H -0.860 1.080 1.170", "H -0.661 -1.943 0.482", "H -1.884 0.623 -0.184", "H -2.052 1.324 -1.802"], "saddle 5": ["O -0.351 -0.089 1.271", "Ga -0.129 0.563 -0.549", "O 1.142 -0.539 -1.384", "O -1.697 -0.878 -1.150", "As -1.346 2.546 -1.243", "O 2.799 1.284 -0.532", "O 1.618 1.673 0.216", "O 1.694 0.578 2.356", "O -1.262 -2.698 0.852", "H -0.585 -1.042 1.309", "H 0.933 -0.684 -2.319", "H -2.589 -0.496 -1.094", "H -1.693 -1.649 -0.532", "H -0.198 3.034 -2.123", "H -2.044 1.846 -2.405", "H 2.433 0.499 -1.030", "H 1.773 1.215 1.301", "H 0.584 0.146 1.910", "H 1.527 1.201 3.080", "H -1.975 -3.092 1.380", "H -0.636 -3.420 0.685"], "intermediate 3": ["O -0.734 1.426 -0.439", "Ga 1.024 0.838 -0.200", "O 1.199 -0.309 -1.823", "O -0.767 -1.937 -2.149", "As 2.956 2.279 0.028", "O 0.616 -0.037 2.377", "O 0.818 -0.602 1.048", "O -1.921 0.821 1.895", "O -1.197 -2.271 0.484", "H -0.772 2.361 -0.689", "H -0.342 0.232 2.345", "H 0.424 -0.961 -1.984", "H -1.023 -2.123 -1.204", "H 2.324 3.359 -0.848", "H 2.405 2.896 1.312", "H -0.953 -3.154 0.798", "H -2.515 0.072 1.738", "H 2.025 -0.815 -1.891", "H -1.593 1.084 0.991", "H -0.444 -1.675 0.753", "H -1.529 -1.485 -2.543"], "saddle 6": ["O 1.669 -1.621 -1.267", "Ga 1.241 -0.007 -0.451", "O -0.848 -0.199 2.418", "O 1.660 -0.169 1.347", "As 1.566 2.138 -1.640", "O -1.792 -0.580 0.012", "O -0.561 0.510 -0.661", "O -0.762 -2.798 -0.920", "O -1.226 2.367 1.323", "H 1.831 -1.511 -2.217", "H 0.108 -0.274 2.162", "H 2.276 -0.899 1.511", "H -1.449 -1.464 -0.356", "H 0.621 3.037 -0.863", "H 0.628 1.928 -2.816", "H -1.149 -3.064 -1.768", "H -1.014 0.766 2.352", "H -0.946 1.827 0.546", "H 0.156 -2.480 -1.135", "H -1.488 -0.528 0.985", "H -0.521 3.021 1.436"]}, "notes_on_the_results": {"doubts": ["The structures' own method gives a barrier 43 kJ/mol lower, so ωB97M-V's own saddle may lie elsewhere."]}, "run_times": ["search by a learned potential (OrbMol-v2) plus a model of solvation, 9 runs (10 to 21 atoms): 50 to 1,539 s each on 16 vCPUs (AMD EPYC, Intel Xeon).", "convergence of saddles, with the descents to their ends, by B3LYP-D4 in C-PCM water, in PySCF, 10 runs (21 atoms): 271 to 911 s each on 8 vCPUs (AMD EPYC, Intel Xeon).", "relaxation of the lowest candidates by B3LYP-D4 in C-PCM water, in PySCF, 6 runs (21 atoms): 115 to 598 s each on 8 vCPUs (AMD EPYC, Intel Xeon).", "search by a learned potential (OrbMol-v2) plus a model of solvation, 2 runs (21 atoms): 223 to 298 s each on 32 vCPUs (AMD EPYC).", "vibrations by B3LYP-D4 in C-PCM water, in PySCF, 14 runs (12 to 21 atoms): 101 to 673 s each on 16 vCPUs (AMD EPYC, Intel Xeon).", "def2-TZVPD single points in PySCF, in four functionals in SMD water, and in ωB97M-V also in C-PCM and a vacuum, 20 runs (3 to 21 atoms): 18 to 971 s each on 4 vCPUs (AMD EPYC, Intel Xeon).", "relaxation of the lowest candidates by B3LYP-D4 in C-PCM water, in PySCF, 6 runs (3 to 12 atoms): 17 to 239 s each on 4 vCPUs (AMD EPYC, Intel Xeon).", "vibrations by B3LYP-D4 in C-PCM water, in PySCF, 4 runs (3 to 11 atoms): 7 to 272 s each on 4 vCPUs (AMD EPYC).", "search by a learned potential (OrbMol-v2) plus a model of solvation, 2 runs (3 to 4 atoms): 10 to 60 s each on 4 vCPUs (AMD EPYC)."]}